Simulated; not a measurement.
{"formula": "MgSc2SnO6", "space_group": "R3", "property": "Seebeck coefficient against doping and temperature", "of": {"carriers": "holes"}, "method": {"name": "Boltzmann equation at a constant relaxation time, on HSE06's bands with spin–orbit coupling, as our own script fitted them to its levels and r²SCAN's", "program": "The DFT code and BoltzTraP2 26.3.1", "known_error": "In our only tests with gaps over 1 eV in r²SCAN, on three oxides and TiCoSb, whose gaps reach 2.2 eV, it fell short of all 14 measured coefficients, typically by a third."}, "notes": ["BoltzTraP2 interpolated the bands from 131 k-points that symmetry leaves distinct, and misses further points near the edges by about 2 meV.", "Each mass is that of one parabolic band with as many holes and the same conductivity or Seebeck coefficient.", "The values without an axis are for grains of all orientations side by side.", "While one sign of carrier conducts, the coefficient depends on how the relaxation time changes with energy, and not on its length. The second set of values has scattering in proportion to the density of states, which in doped crystals missed measurements by more, nearly always falling short, and sometimes had the wrong sign.", "Doping only moves the Fermi level in the static crystal's bands, which is crude at 10²¹ per cm³. Phonon drag and polarons are left out, and whether the crystal can be so doped or so heated isn't calculated.", "The remaining notes are on the crystal's structure and ground state.", "The gap in r²SCAN is typically 20 to 30% too narrow, by our tests."], "caution": "Some of these results are doubtful; see the notes after them.", "values": {"net_doping_per_cm3": [1e+18, 1e+19, 1e+20, 1e+21], "seebeck_coefficient_microvolt_per_K": {"300 K": [798, 599, 402, 211], "600 K": [865, 666, 468, 270], "900 K": [896, 697, 499, 300]}, "seebeck_coefficient_with_scattering_by_density_of_states_microvolt_per_K": {"300 K": [706, 508, 312, 137], "600 K": [818, 619, 422, 229], "900 K": [870, 671, 473, 277]}, "seebeck_coefficient_by_axis_microvolt_per_K": {"a": {"300 K": [786, 587, 390, 201], "600 K": [856, 658, 460, 262], "900 K": [890, 691, 493, 295]}, "c": {"300 K": [826, 628, 430, 234], "600 K": [881, 683, 484, 286], "900 K": [906, 707, 509, 310]}}, "conductivity_over_relaxation_time_1e18_per_ohm_m_s": {"300 K": [0.0072, 0.072, 0.72, 6.7], "600 K": [0.0047, 0.047, 0.47, 4.5], "900 K": [0.0035, 0.035, 0.35, 3.4]}, "conductivity_over_relaxation_time_by_axis_1e18_per_ohm_m_s": {"a": {"300 K": [0.0077, 0.077, 0.76, 6.9], "600 K": [0.0046, 0.046, 0.46, 4.4], "900 K": [0.0033, 0.033, 0.33, 3.2]}, "c": {"300 K": [0.0063, 0.063, 0.63, 6.4], "600 K": [0.0049, 0.049, 0.49, 4.8], "900 K": [0.0039, 0.039, 0.39, 3.8]}}, "fermi_level_below_the_valence_band_top_eV": {"300 K": [-0.17, -0.11, -0.05, 0.01], "600 K": [-0.41, -0.29, -0.17, -0.05], "900 K": [-0.67, -0.49, -0.31, -0.13]}, "conductivity_mass_in_electron_masses": {"300 K": [3.9, 3.9, 3.9, 4.2], "600 K": [6.0, 6.0, 6.0, 6.3], "900 K": [8.1, 8.1, 8.1, 8.3]}, "seebeck_mass_in_electron_masses": {"300 K": [11, 11, 11, 11], "600 K": [8.9, 8.9, 8.8, 8.6], "900 K": [7.5, 7.5, 7.5, 7.3]}, "highest_power_factor_over_relaxation_time_1e10_W_per_m_K2_s": {"300 K": 30, "600 K": 33, "900 K": 30}, "doping_at_that_power_factor_per_cm3": {"300 K": 1e+21, "600 K": 1e+21, "900 K": 1e+21}, "seebeck_coefficient_at_that_power_factor_microvolt_per_K": {"300 K": 211, "600 K": 270, "900 K": 300}, "gap_of_these_bands_eV": 5.56}, "structure": {"cell": {"a": 5.295, "c": 14.203}, "sites": [["Mg", "3a", 0, 0, 0], ["Sc", "3a", 0, 0, 0.2128], ["Sc", "3a", 0, 0, 0.7119], ["Sn", "3a", 0, 0, 0.5037], ["O", "9b", 0.0024, 0.704, 0.6043], ["O", "9b", 0.009, 0.3074, 0.1055]], "relaxed_in": "r²SCAN", "starting_structure": "a calculated one from the Alexandria database"}, "ground_state": {"method": "r²SCAN", "program": "dft", "energy_above_hull_meV_per_atom": 41, "magnetic_order": "none"}, "notes_on_the_results": {"notes": ["The bands are r²SCAN's, corrected by a fit to HSE06's own levels at 44 k-points. Near the edges the fit misses a point that is left out of it by about 4 meV, on average.", "The bands have a gap of 5.56 eV, against a gap of 4.55 eV in r²SCAN with spin–orbit coupling.", "Within 0.3 eV of their top, the valence bands have maxima at Γ (one valley), at Γ (one valley, 0.02 eV lower), at a point near k = (0.48, −0.26, 0.35) (6 valleys, in one spin–orbit branch, 0.03 eV lower), at a point near k = (0.57, −0.27, 0.13) (6 valleys, in one spin–orbit branch, 0.04 eV lower) and further off at other points. Here k is in the reciprocal axes of the conventional cell. Valleys with a barrier of under 15 meV between them count as one. Where the coupling parts the spins, a valley that is named for a point may lie beside it.", "The highest power factor is sought among the dopings of 10¹⁷ to 10²¹ per cm³ that give the coefficient the carriers' own sign, and leave the Fermi level within 0.5 eV of the gap. At 300, 600 and 900 K it is still rising at one of those limits."]}, "run_times": {"this_property": ["r²SCAN+SOC single point with band energies, 5 runs (10 atoms, 98 k-points): from 5 s (bands at 17 k-points) to 17 s (bands at 83 k-points) on 16 vCPUs, summing to 47 s.", "r²SCAN+SOC single point with band energies (10 atoms, 98 k-points, bands at 3 k-points): 15 s on 4 vCPUs (Intel Xeon).", "Gaussian-process model of a hybrid's correction to the bands, 3 runs: 1 s each on 4 vCPUs (AMD EPYC), summing to 3 s.", "HSE06+SOC single point with band energies, 2 runs (10 atoms, 50 k-points, light settings): 82 s (bands at 19 k-points) and 3.6 min (bands at 15 k-points) on 16 vCPUs.", "BoltzTraP2, band interpolation and Boltzmann transport (10 atoms, 18 bands, 131 irreducible k-points): 13 s on 4 vCPUs (AMD EPYC).", "BoltzTraP2, band interpolation and search for valleys (10 atoms, 18 bands, 131 irreducible k-points): 3 s on 4 vCPUs (AMD EPYC).", "Together these used 94 vCPU-minutes."]}}